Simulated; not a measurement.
{"formula": "TiTaGaN", "space_group": "P-6m2", "property": "relaxed structure and formation energy", "method": {"name": "r²SCAN", "program": "dft", "known_error": "On compounds other than oxides and halides in our tests, it missed measured formation enthalpies by 0.06 eV per atom and volumes by 1.6% on average. Its competing phases and elements may have used any of our builds. Put on one zero, their energies agreed within 0.13 meV per atom in nine of ten, but about one magnetic run in fifty ended in another state."}, "notes": ["A learned potential took the relaxation's first steps, and DFT finished it. No distortion of lower symmetry was looked for, except any that an order of spins or orbitals brings, so the crystal may be unstable against one.", "The values with spin–orbit coupling rest on a further run, with no atom moved. All the others leave it out.", "The hull is built from a list of measured and predicted phases of these elements, in the same method. Most of those were relaxed by a learned potential and then loosely by DFT, which in a few left the potential's cell as it was.", "In our tests the cohesive energies of 22 transition metals missed by 0.4 eV per atom on average, and a compound carries its elements' errors in proportion.", "The states at the Fermi level are averaged over about 0.1 eV.", "A label such as Ga1 counts that element's sites, in the structure's order.", "Our list of phases has no other structure of this formula, so none was compared."], "structure": {"cell": {"a": 3.005, "c": 13.599}, "sites": [["Ti", "2g", 0, 0, 0.3419], ["Ta", "2h", "1/3", "2/3", 0.1615], ["Ga", "1a", 0, 0, 0], ["Ga", "1d", "1/3", "2/3", 0.5], ["N", "2i", "2/3", "1/3", 0.2588]], "relaxed_in": "r²SCAN", "before_relaxation": {"source": "a calculated one from the Open Quantum Materials Database", "space_group": "P-6m2", "cell": {"a": 3.034, "c": 13.574}, "sites": [["Ti", "2g", 0, 0, 0.3409], ["Ta", "2h", "1/3", "2/3", 0.1618], ["Ga", "1a", 0, 0, 0], ["Ga", "1d", "1/3", "2/3", 0.5], ["N", "2i", "2/3", "1/3", 0.2576]]}}, "values": {"formation_energy_eV_per_atom": -1.027, "energy_above_hull_meV_per_atom": 106, "cohesive_energy_eV_per_atom": 6.09, "band_gap_eV": 0.0, "states_at_fermi_level_per_eV_per_atom": 0.48, "unenhanced_sommerfeld_coefficient_mJ_per_K2_per_mol_of_atoms": 1.13, "density_g_per_cm3": 9.76, "volume_Å3_per_atom": 13.3, "magnetic_order": "none", "formation_energy_with_spin_orbit_eV_per_atom": -1.026, "band_gap_with_spin_orbit_eV": 0.0, "states_at_fermi_level_with_spin_orbit_per_eV_per_atom": 0.51, "dimensions_of_bonding": 3, "is_polar": false, "nearest_neighbours_Å": {"Ti–N": 2.07, "Ta–N": 2.18, "Ti–Ga": 2.76, "Ta–Ga": 2.8}, "neighbours": {"Ti": "3 N at 2.07 Å, 3 Ga at 2.76 Å, 3 Ta at 3.00 Å and 6 Ti at 3.01 Å", "Ta": "3 N at 2.18 Å, 3 Ga at 2.80 Å, 3 Ti at 3.00 Å and 6 Ta at 3.01 Å", "Ga1": "6 Ta at 2.80 Å and 6 Ga at 3.01 Å [anticuboctahedron]", "Ga2": "6 Ti at 2.76 Å and 6 Ga at 3.01 Å [anticuboctahedron]", "N": "3 Ti at 2.07 Å and 3 Ta at 2.18 Å [NTi₃Ta₃ octahedron, angles 87 to 93°]"}, "lowest_mixture_of_other_formulas": [{"formula": "TiN", "space_group": "Fm-3m", "share_of_atoms": 0.5, "formation_energy_eV_per_atom": -1.943, "structure_is_from": "the Materials Project"}, {"formula": "Ta3Ga2", "space_group": "P4/mbm", "share_of_atoms": 0.345, "formation_energy_eV_per_atom": -0.364, "structure_is_from": "the Materials Project"}, {"formula": "Ta5Ga13", "space_group": "Cmmm", "share_of_atoms": 0.155, "formation_energy_eV_per_atom": -0.232, "structure_is_by_analogy": true}], "energy_above_that_mixture_meV_per_atom": 106}, "notes_on_the_results": {"notes": ["Through its 3 N, Ti shares edges with 3 Ta, and corners with 6 Ti (Ti–N–Ti 93°) and 3 Ta. Through its 3 N, Ta shares edges with 3 Ti, and corners with 3 Ti and 6 Ta (Ta–N–Ta 87°). That count leaves out Ga.", "The formation energy is relative to ω-Ti (lower in r²SCAN than its usual form), bcc Ta, α-Ga and N₂ molecules.", "No lower state came from starting with parallel or opposed spins."]}, "run_times": {"relaxation_and_ground_state": ["The learned potential PET-MAD, first guess at the structure, which DFT may not use (8 atoms): 11 s on 4 vCPUs (AMD EPYC).", "r²SCAN single point, 9 runs: from 9 s (8 atoms, 432 k-points, light settings) to 41 s (16 atoms, 288 k-points, spin-polarised, light settings) on 4 vCPUs (AMD EPYC), summing to 2.6 min.", "r²SCAN single point, 2 runs (16 atoms, 288 k-points, spin-polarised, light settings): 21 to 23 s each on 16 vCPUs (AMD EPYC).", "r²SCAN relaxation (8 atoms, 432 k-points, 5 steps): 16 s on 4 vCPUs (AMD EPYC).", "r²SCAN relaxation (8 atoms, 1,024 k-points, 5 steps): 11 s on 16 vCPUs (AMD EPYC).", "r²SCAN single point with band energies (8 atoms, 507 k-points, bands at 174 k-points): 25 s on 4 vCPUs (AMD EPYC).", "r²SCAN single point with density of states (8 atoms, 300 k-points, 2,400-point k-mesh for the density of states): 17 s on 4 vCPUs (AMD EPYC).", "r²SCAN+SOC single point with density of states (8 atoms, 300 k-points, 2,400-point k-mesh for the density of states): 22 s on 16 vCPUs (AMD EPYC).", "Together these used 36 vCPU-minutes."]}}